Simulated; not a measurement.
{"formula": "CsTlRe2O8", "space_group": "P-3m1", "property": "orbital make-up of the electronic states", "method": {"name": "r²SCAN+rVV10, with Löwdin's projections of the states", "program": "our DFT code", "known_error": "In our tests on 61 crystals, our DFT code and VASP agreed within 0.05 eV on a centre and 1 point on a share nine times in ten, but another choice of orbitals often changes a share by 10 to 60% of itself, and typically moves a centre by 0.1 eV, or by 0.3 for an early metal's d and 0.7 for a metal's p."}, "notes": ["Our DFT code projects the states on free atoms' orbitals, made orthogonal by Löwdin's method, and our own script averages over energy, so counts and shares are approximate.", "A shell's centre is the mean energy of the middle 80% of its filled states, over all its element's atoms, and its marks are the means around their 10% and 90% points. Its count includes its share of the bonds, so a formally empty shell has one too.", "What a shell has below the lowest energy that is counted, as in the 2s bands of N, O and F, is left out, so its count can be short.", "Energies are from the valence-band top, and states are counted down to −12 eV, or −17 for Cs 5p and Tl 6s. A shell may have gaps between its marks, so its centre is a mean and needn't be a level. Weight in a distant band can pull a mark far out, and the centre too.", "The shares of the highest filled and the lowest empty state are means over any states that are degenerate with them. Those within 0.3 eV can differ, since a flatter band nearby can outweigh that state.", "The rest of the states lies in shells that aren't named, such as most elements' outer s, or in no orbital, as between the atoms. Most metals' empty p shells aren't projected on, so their neighbours' counts and shares take in part of that weight.", "The empty d shell of Cs isn't projected on, so the other atoms' shares take in part of that weight.", "These states are calculated without spin–orbit coupling, which would split Cs 5p, Re 5d and Tl 6p.", "The remaining notes are on the crystal's structure and ground state.", "The gap in r²SCAN+rVV10 is typically 20 to 30% too narrow, by our tests."], "values": {"filled_shells": {"Cs 5p": {"electrons_per_atom": 6.0, "centre_eV": -5.7, "lower_mark_eV": -6.0, "upper_mark_eV": -4.1}, "Tl 6s": {"electrons_per_atom": 1.9, "centre_eV": -1.61, "lower_mark_eV": -5.1, "upper_mark_eV": -0.1}, "Tl 6p": {"electrons_per_atom": 0.4, "centre_eV": -3.61, "lower_mark_eV": -5.1, "upper_mark_eV": -1.4}, "Re 5d": {"electrons_per_atom": 3.9, "centre_eV": -4.49, "lower_mark_eV": -5.1, "upper_mark_eV": -4.1}, "O 2p": {"electrons_per_atom": 4.7, "centre_eV": -2.36, "lower_mark_eV": -4.7, "upper_mark_eV": -1.0}}, "shares_within_0.3_eV_of_the_valence_band_top_percent": {"O 2p": 45, "Tl 6s": 45, "Re 5d": 3, "the rest": 6}, "shares_within_0.3_eV_of_the_conduction_band_bottom_percent": {"Re 5d": 47, "O 2p": 42, "Tl 6p": 7, "the rest": 5}, "shares_of_the_highest_filled_state_percent": {"O 2p": 49, "Tl 6s": 43, "Re 5d": 3, "the rest": 4}, "shares_of_the_lowest_empty_state_percent": {"Re 5d": 43, "O 2p": 35, "Tl 6p": 16, "the rest": 7}}, "structure": {"cell": {"a": 6.165, "c": 8.836}, "sites": [["Cs", "1a", 0, 0, 0], ["Tl", "1b", 0, 0, 0.5], ["Re", "2d", "1/3", "2/3", 0.2079], ["O", "2d", "1/3", "2/3", 0.0124], ["O", "6i", 0.1803, 0.8197, 0.2723]], "relaxed_in": "r²SCAN+rVV10", "starting_structure": "a calculated one from the Alexandria database"}, "ground_state": {"method": "r²SCAN+rVV10", "program": "our DFT code", "energy_above_hull_meV_per_atom": 71, "magnetic_order": "none"}, "notes_on_the_results": {"notes": ["The highest energy at which Cs 5p holds most of the states is −5.71 eV, and the next band begins 0.50 eV above that."]}, "run_times": {"this_property": ["Our DFT code, r²SCAN+rVV10 single point with density of states (12 atoms, 75 k-points, 847-point k-mesh for the density of states): 22 s on 16 vCPUs (Intel Xeon)."]}}